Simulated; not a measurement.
{"material": "amorphous Ti₁₃Te₈₇ oxide", "nominal_atomic_percent": {"O": 66.67, "Te": 29.0, "Ti": 4.33}, "how_its_cells_were_made": "The learned potential PET-MAD-S 1.6 cooled 6 melts of about 100 atoms (starting temperature 2700 to 3300 K) at 59 to 72 K/ps, with its pressure corrected to DFT's, to 45% of their starting temperature, and then to 300 K in a few ps. VASP, in r²SCAN+rVV10 without spin, then relaxed each glass's atoms and volume at 0 K. Springs kept the hot anions from pairing. So fast a quench leaves more disorder than a real glass has, and the composition may really crystallise or unmix.", "cell": "Number 3 of 6. One cell's values scatter about the glass's.", "atoms_in_the_cell": {"O": 66, "Te": 29, "Ti": 4}, "structure": {"method": "A learned potential's quench, last relaxed in r²SCAN+rVV10 by our DFT code.", "cubic_cell_side_angstrom": 11.51, "positions_angstrom": {"O": [[7.4, 4.49, 5.59], [3.71, 1.12, 0.99], [7.98, 4.46, 10.95], [6.51, 0.44, 4.05], [7.31, 0.4, 0.39], [3.16, 1.96, 5.23], [2.69, 7.08, 11.4], [7.77, 7.29, 10.76], [5.62, 1.66, 7.53], [0.35, 9.3, 10.92], [2.35, 5.17, 9.45], [5.39, 9.88, 10.74], [3.91, 0.29, 9.85], [10.85, 10.04, 4.11], [1.61, 11.06, 4.97], [5.57, 10.58, 1.85], [7.91, 0.26, 8.53], [8.13, 1.22, 6.12], [2.91, 9.64, 0.42], [11.32, 3.61, 9.56], [1.86, 3.26, 7.7], [10.24, 6.32, 10.58], [3.51, 4.4, 0.42], [7.47, 7.45, 2.39], [6.71, 2.25, 9.98], [0.18, 2.15, 0.43], [9.34, 5.58, 4.1], [5.59, 8.45, 4.11], [10.45, 1.25, 7.67], [1.72, 8.4, 4.11], [8.23, 10.08, 2.32], [10.66, 1.36, 4.78], [5.89, 6.88, 6.7], [6.0, 3.04, 0.84], [8.78, 7.5, 8.4], [1.34, 4.08, 2.13], [10.91, 7.57, 5.37], [1.09, 3.44, 4.62], [1.14, 1.6, 2.81], [10.37, 4.41, 0.89], [11.34, 7.95, 8.72], [0.89, 10.6, 1.83], [3.56, 9.04, 9.27], [5.26, 8.23, 1.11], [11.38, 10.11, 6.83], [6.51, 8.79, 8.62], [8.16, 7.74, 5.43], [2.18, 2.05, 10.15], [3.44, 4.64, 4.31], [3.59, 6.93, 2.73], [11.06, 3.81, 6.63], [10.2, 0.72, 2.32], [1.76, 8.62, 6.98], [5.78, 3.31, 4.09], [10.01, 8.01, 1.35], [5.82, 5.63, 1.44], [8.41, 2.56, 3.56], [1.86, 5.85, 6.78], [5.92, 5.85, 4.05], [9.28, 1.9, 10.24], [3.82, 0.04, 3.49], [3.6, 7.0, 5.4], [4.39, 9.05, 6.73], [2.65, 0.67, 7.56], [5.14, 6.99, 10.17], [10.3, 10.43, 9.04]], "Te": [[7.32, 2.06, 8.06], [5.27, 0.82, 2.58], [5.0, 10.19, 8.88], [9.74, 8.1, 9.95], [5.2, 4.65, 5.34], [9.03, 8.41, 2.88], [6.84, 6.96, 9.09], [3.24, 7.42, 7.25], [8.43, 0.81, 4.32], [9.46, 11.18, 7.43], [7.01, 10.07, 0.72], [0.75, 4.83, 8.0], [9.02, 5.71, 0.47], [11.16, 1.85, 10.07], [2.6, 0.34, 11.29], [7.82, 2.33, 0.02], [7.58, 4.35, 3.7], [6.22, 8.56, 5.9], [3.34, 0.09, 5.44], [1.19, 8.95, 1.02], [2.55, 2.96, 3.44], [2.32, 6.54, 4.04], [0.36, 2.18, 6.01], [11.21, 3.0, 2.07], [5.42, 4.62, 11.48], [3.29, 2.12, 8.56], [9.44, 6.42, 5.81], [1.98, 5.33, 11.27], [0.66, 9.66, 8.52]], "Ti": [[5.54, 7.24, 2.66], [4.21, 8.28, 11.14], [0.02, 0.08, 3.19], [0.45, 9.16, 5.21]]}}, "density": {"method": "The volume that VASP's r²SCAN+rVV10 gave after the learned potential's quench.", "known_error": "It was 4% from the measured density (root mean square) in 45 oxide glasses and dense films.", "g_per_cm3": 5.39}, "thermal_conductivity": {"method": "Calculated by the harmonic theory of Allen and Feldman, in r²SCAN+rVV10 without spin, by our plane-wave PAW DFT code. That relaxed the cell's atoms again at its volume, to 0.003 eV/Å, and found its force constants by perturbation theory, at 500 eV and Γ. They were interpolated to 4×4×4 wavevectors, with the long-ranged forces of the Born charges. A mode's diffusivity sums its couplings to the others by the heat flux, and we gave that sum's delta function a Gaussian's standard deviation of 0.95 meV, which is four spacings of the lower half of the modes. The modes have Bose–Einstein statistics, and the structure is frozen at every temperature. Anharmonicity, the long free paths of sound waves, any electrons' heat and a film's interfaces are left out.", "known_error": "It usually reads low, and it failed its check on films. For about 55 bulk oxide glasses at room temperature, it gave a median 0.8 of the measured value, and 0.65 to 1.1 for eight in ten. About a quarter of those were measured as diffusivities, which we multiplied by our own heat capacities. For 19 oxide and nitride films the median was 0.8 too, but that range was 0.5 to 1.6, and it predicted the changes between one laboratory's films no better than assuming none. In–Zn and In–Ga–Zn oxides read 0.45 to 0.75, and no oxide of Hf or Zr could be checked. Other temperatures are nearly unchecked, and the cold values can be much lower still, as Si₃N₄'s was at 100 K.", "at_300_k_w_per_m_k": 0.6, "along_x_y_and_z_at_300_k_w_per_m_k": [0.624, 0.585, 0.591], "by_temperature_w_per_m_k": {"100 K": 0.335, "150 K": 0.438, "200 K": 0.511, "250 K": 0.563, "300 K": 0.6, "400 K": 0.647, "500 K": 0.673, "600 K": 0.689}}, "dielectric_response": {"method": "Perturbation theory in r²SCAN+rVV10 by our DFT code, on a shifted 2×2×2 mesh, with the ions' part from the harmonic modes at Γ. One soft mode can dominate that part in a cell.", "known_error": "These weren't themselves checked against measurements. In 356 oxide cells both constants were a median 2% above those of a method in VASP, whose static constant erred by about 25% against measured oxides. That one was 1.6 to 1.8 times too high for five of nine films with much La or Zr, and only 0.4 to 0.6 of the four highest measured constants, those of Nb₂O₅, SrTa₂O₆, LaLuO₃ and a bismuth borate.", "electronic_dielectric_constant": 4.75, "static_dielectric_constant": 29.3, "mean_born_charges_e": {"O": -2.34, "Te": 4.54, "Ti": 5.66}}, "run_times": ["r²SCAN+rVV10 relaxation, perturbation theory with a field and Allen–Feldman sums in our DFT code (99 atoms): 794 s on 16 vCPUs (AMD EPYC)."]}